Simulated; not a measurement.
{"formula": "Al2SbO6", "space_group": "P4_2/mnm", "property": "optical response and colour of a metal", "method": {"name": "r²SCAN", "program": "dft", "known_error": "In our tests on 21 metals, its reflectance near 633 nm missed the measured one by 4 percentage points in the median, but by 19 to 28 in copper, TiN and AuAl₂, and in an earlier test by 38 in VN."}, "notes": ["The spectrum is that of independent particles, without local fields or spin–orbit coupling. The free electrons' damping isn't calculated, but taken as 0.1 eV. The transitions between bands are smeared by 0.1 eV, and their lifetimes, which would smooth peaks and dips, are left out.", "A reflectance is a flat surface's at normal incidence, and the colour is that of its mirror reflection in daylight. They and ε are means over polarisations. The film is free-standing and has that mean ε, and the sunlight is AM1.5G. The sphere is far smaller than the wavelength, and a value for a range is a mean over photon energy. The dip is the lowest clear local minimum from 390 to 750 nm, and its place is only rough.", "These are the figures of the magnetic order that is given, and can change much with that order. The plasma energy and colour can be far off if the moments are false.", "The lowest plasmon is taken as the first energy at which ε₁ rises through zero with an ε₂ under 2, or under 5 if that zero is sharp. The strongest peak of energy loss can lie far higher.", "The remaining notes are on the crystal's structure and ground state.", "r²SCAN can give a metal moments that are too large, or that the real one lacks, and can choose the wrong order."], "caution": "The crystal's structure or ground state is in some doubt; see the notes after the results.", "values": {"unscreened_plasma_energy_of_free_electrons_eV": 1.65, "least_unscreened_plasma_energy_over_polarisations_eV": 1.19, "polarisation_of_plasmon_and_onset": "across c", "lowest_plasmon_eV": 1.09, "interband_onset_eV": null, "width_of_clear_window_above_plasmon_eV": 0.02, "reflectance_percent": {"450 nm": 5, "550 nm": 4, "633 nm": 8, "650 nm": 8}, "permittivity_at_633_nm": {"ε1": 1.6, "ε2": 1.5}, "dip_in_reflectance": {"wavelength_nm": 510, "reflectance_percent": 4}, "interband_ε2": {"0.5 eV": 7.3, "0.75 eV": 1.8, "1 eV": 0.91, "1.25 eV": 1.2, "1.5 eV": 1.8, "2 eV": 1.4, "3 eV": 0.53, "5 eV": 0.28}, "colour_CIELAB": {"L*": 27, "a*": 9, "b*": 0, "C*": 9}, "sunlight_absorbed_by_an_opaque_piece_percent": 83, "daylight_through_a_10_nm_film_percent": 90, "width_of_hyperbolic_range_eV": 0.0, "absorption_of_a_small_sphere_in_water_um2_per_um3": {"400 to 700 nm": 7.0, "700 to 1350 nm": 11}, "mean_interband_ε2_from_800_to_2500_nm": 1.9}, "structure": {"cell": {"a": 4.488, "c": 8.794}, "sites": [["Al", "4e", 0, 0, 0.3355], ["Sb", "2a", 0, 0, 0], ["O", "4f", 0.3102, 0.3102, 0], ["O", "8j", 0.3, 0.3, 0.3267]], "relaxed_in": "r²SCAN", "starting_structure": "a calculated one from the Alexandria database"}, "ground_state": {"method": "r²SCAN", "program": "dft", "energy_above_hull_meV_per_atom": 108, "magnetic_order": "ferromagnetic", "kind_of_order_is_decided_in_this_method": false}, "notes_on_the_results": {"notes": ["The free electrons' plasma energy is 1.65 eV (1.8 across c and 1.2 along c). The plasmon is given for light polarised across c, where the crystal conducts best. With the transitions between bands, the lowest plasmon lies at 1.09 eV, where that polarisation's ε₁ rises through zero and ε₂, with the free electrons' part, is 1.2. By axis, the lowest plasmons are: 1.09 eV across c and 1.08 eV (a zero at 0.17 eV is too damped) along c.", "Up to 8 eV, the mean ε₂ of the transitions between bands has local peaks of 1.9 at 1.6 eV, 1.6 at 6.2 eV and 1.6 at 7.8 eV. For light polarised across c, the ε₂ of the transitions between bands is already over 1 at 0.3 eV, the lowest energy that is looked at, so no onset is given. But it falls under 1 higher up. Counting only energies below 5 eV, it stays there longest from 2.19 eV, and that stretch ends at 5.59 eV. It stays under 1 from the plasmon up to 1.11 eV, which is a clear window of 0.02 eV, less than the transitions are smeared by.", "Between 0.5 and 5 eV, a small sphere of it in water absorbs with its most prominent peak at 0.86 eV, where its cross-section for each volume is 53 μm² per μm³ and ε is −3.1 + 1.5i. The sphere's plasmon needs ε₁ near −3.5 and a small ε₂.", "The remaining notes are on the crystal's structure and ground state.", "The magnetic order is undecided, since a rougher run with opposed spins, which are slight within the atomic spheres, ended near or below parallel spins and wasn't followed up.", "The crystal's carriers and moments are those of holes in its anions' p bands. A functional without exact exchange spreads such holes too far, and so can a hybrid on the same symmetric structure. A real crystal would probably trap them, on single anions or in bonds between two, and not be a magnetic metal."]}, "run_times": {"this_property": ["r²SCAN single point with independent-particle optics (18 atoms, 486 k-points, 119 bands, k·p interpolation between the k-points, spin-polarised): 38 s on 16 vCPUs (AMD EPYC)."]}}